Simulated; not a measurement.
{"step": "SiH3Cl* → SiH2Cl* + H*", "covered_by": "F*, 16 in the cell, or 10.1 a nm²", "face": "MnP-type RhSi(011)", "about": "Part of a network of reactions for the thermal atomic layer deposition of RhSi on itself. The slab was cut from the crystal at rev-vdW-DF2's lattice (a = 5.570, b = 3.107, c = 6.393 Å), and is 7.0 Å thick, with its lowest 50% of atoms held and Si outermost. In rev-vdW-DF2 it had the lowest surface energy of 38 endings of 9 low-index faces that aren't polar, each in its smallest cell, at chemical potentials midway between those of the film's equilibria with its two neighbouring solids. In rev-vdW-DF2's tests of this slab with Cl, CO and an adatom, a finer k-mesh than the energies' moved an energy of adsorption by up to 0.02 eV (1.2%), and more held layers by 0.05 eV (3.8%), where the percentages are of those energies' mean size. The film is taken to be this form of the crystal, though it may grow in another, or be amorphous.", "method": "Plane-wave PAW DFT in our DFT code. rev-vdW-DF2 made the structures and vibrations, from starts that learned potentials proposed, and r²SCAN+rVV10, optB88-vdW and RPBE are single points on those structures. optB88-vdW is close kin to rev-vdW-DF2, so their agreement shows little. RPBE has no dispersion, so it binds large fragments too weakly, to the slab and to each other. A star marks what is adsorbed. Energies are electronic, with no zero-point energy unless they say so. PET-MAD ran with D3 dispersion. The slab is Rh48Si48, with its lowest 48 atoms held, in a cell of 1.58 nm² by 25 Å, with a dipole correction. Its k-mesh is 2×2 shifted for structures and 2×2 shifted for energies, which are extrapolated from a Gaussian smearing of 0.2 eV. Each energy had a search for lower electronic states. rev-vdW-DF2's also tested for a magnet, and the other methods have spin only where it found one. In a bond or a structure the slab's atoms are marked (s) and the layer's (l), and z is from the slab's highest atom under the layer alone. Atoms count as bonded within 1.22 times the sum of their covalent radii plus 0.1 Å, and hollows of different stacking aren't told apart. Wavenumbers are with the slab held still, so by the reduced mass the stretch of a bond to one of its atoms is too low, by up to about half where that atom is much the lighter. The layer is held still too, so the stretch of a heavy atom's bond to one of its light atoms can be several times too low. The layer's copies are spectators, and whatever the equation names is added to them. Every structure has that same count, which stay whole on the slab but are arranged anew, and its energy is taken against the layer alone, as its own search arranged it, which needn't be the lowest way. What is added can squeeze the spectators into the rest of a small cell, which can cost more than on a wide face at this coverage. Only a metal atom that is added, bare or in a complex, may bond to spectators, and not if one of its ligands is their like. Any other bond to one counts as another species, and so as another step. Whether such a layer would form, or last at a process's temperature, isn't tested here. Each reactant and product is at its lowest found, in a cell of its own with the whole layer. But SiH3Cl* was sought by landing the free molecule, so a lower form may lie behind a barrier. A path may pass through such a form, and the values still count from the given one.", "the_layer_alone_in_rev-vdW-DF2": {"copies_by_their_bonds": {"F to 1 Si": 13, "F to 1 Rh and 1 Si": 3}, "it_rebuilds_the_face": "It moves atoms of the slab by up to about 1.8 Å."}, "search": "The learned potential PET-MAD began 18 scans and 40 guesses with the bonds half made, tried tops in 80 further arrangements of the spectators, and refined the lowest. DFT tried 2 of its lowest paths, and a lower one may exist. Moves between sites, of the spectators too, are taken to be faster than the step.", "known_errors": ["Against 15 barriers of small molecules on Ru, Rh, Ir and NiAl, derived from measurements (three are those of functionals that match molecular beams, one of them RPBE), the mean absolute error was 0.41 eV (46% of the mean size) in rev-vdW-DF2, 0.50 (55%) in r²SCAN+rVV10, 0.35 (39%) in optB88-vdW and 0.16 (18%) in RPBE. On average rev-vdW-DF2 put the 7 from the gas 0.56 eV (77%) too low, the 5 splittings on the surface 0.29 eV (31%) too low and the 3 recombinations 0.28 eV (22%) too high. In rev-vdW-DF2, 29 differences between them of over 0.2 eV (0.87 on average) were 58% off, and 86% had the right sign. So rev-vdW-DF2 missed our pass mark (0.2 eV and 25%, with differences under 50% off and 85% right in sign). RPBE met it. Trends between faces are barely tested. No measured case had a halogen, a precursor or a large ligand, or was on Mo or a silicide.", "That check is of clean faces. Among spectators only two values were checked, water's binding among O on Ru and CO's barrier to burning among O on Rh (with 0.44 of a layer, against the measured 0.5), and the mean absolute error was 0.18 eV (20% of the mean size) in rev-vdW-DF2, 0.33 (37%) in r²SCAN+rVV10, 0.18 (21%) in optB88-vdW and 0.27 (30%) in RPBE. These are too few for a pass.", "A lower arrangement may exist. A fragment that is no step's reactant has seldom had such a start.", "Of 161 random states and tops on covered faces, a search twice as long from another seed found one lower by over 0.1 eV for 29 (18%), by 1.12 eV at most, and only a higher one for 25. It found one for 1 of the 2 that had none.", "In 14 random cases with no spin in the narrower cells, VASP's r²SCAN+rVV10 gave the saddles' heights over their two ends within 0.008 eV of this program's on average (1.0% of their mean size), and 0.04 eV at worst."], "outcome": "The top is a saddle that was converged on DFT's forces, with a negative curvature along its mode. DFT relaxations from its two sides gave the structures before and after it. Those could stop at 0.05 eV/Å, so either may be a shelf and no true minimum. The saddle's mode hardly changes the reacting Si–H distance, so it's mainly another motion, such as a turn, a slide or an approach to the slab.", "top_above_the_reactants_eV": {"covered": {"rev-vdW-DF2": 0.06, "r²SCAN+rVV10": 0.05, "optB88-vdW": 0.1, "RPBE": 0.29, "range": "0.24 eV, 192% of their mean size (0.05 eV without RPBE)"}, "clean": {"rev-vdW-DF2": 0.18, "r²SCAN+rVV10": 0.2, "optB88-vdW": 0.13, "RPBE": 0.17}}, "top_above_the_free_molecule_eV": {"covered": {"rev-vdW-DF2": -0.48, "r²SCAN+rVV10": -0.55, "optB88-vdW": -0.54, "RPBE": 0.59, "range": "1.14 eV, 211% of their mean size (0.07 eV without RPBE)", "signs": "differ, but only by RPBE's"}, "clean": {"rev-vdW-DF2": -0.43, "r²SCAN+rVV10": -0.49, "optB88-vdW": -0.42, "RPBE": 0.25}}, "top_above_the_products_eV": {"covered": {"rev-vdW-DF2": 1.06, "r²SCAN+rVV10": 1.27, "optB88-vdW": 0.83, "RPBE": 0.94, "range": "0.44 eV, 43% of their mean size (0.44 eV without RPBE)"}, "clean": {"rev-vdW-DF2": 1.26, "r²SCAN+rVV10": 1.4, "optB88-vdW": 1.2, "RPBE": 1.14}}, "reaction_energy_eV": {"covered": {"r²SCAN+rVV10": -1.21, "optB88-vdW": -0.73, "RPBE": -0.65, "signs": "agree"}, "clean": {"rev-vdW-DF2": -1.09, "r²SCAN+rVV10": -1.2, "optB88-vdW": -1.06, "RPBE": -0.97}}, "rise_of_the_top_from_the_clean_face_eV": {"rev-vdW-DF2": -0.04, "r²SCAN+rVV10": -0.06, "optB88-vdW": -0.12, "RPBE": 0.34, "range": "0.46 eV, 329% of their mean size (0.08 eV without RPBE)", "signs": "differ, but only by RPBE's"}, "rates": {"about": "By transition-state theory, at kT/h over the highest in free energy of the top and the two sides, with no tunnelling, diffusion or count of equivalent paths. Where two fragments meet, a constant is per site, and is to be multiplied by both coverages. The adsorbate's atoms vibrate harmonically on a rigid slab, with imaginary modes and those under 50 cm⁻¹ raised to that, which understates the entropy of what is loosely bound. They leave out the layer's own vibrations and the entropy of its arrangements.", "°C": [200, 300, 400], "forward": {"rev-vdW-DF2_zero_point_change_to_the_top_eV": 0.0, "rev-vdW-DF2_prefactor_over_the_top_at_300_°C_per_s": "4.8e+11", "log10_rate_constant_per_s": {"rev-vdW-DF2": [11.1, 11.2, 11.2], "r²SCAN+rVV10": [11.1, 11.2, 11.3], "optB88-vdW": [10.6, 10.8, 10.9], "RPBE": [8.7, 9.2, 9.5], "range": [2.4, 2.0, 1.8], "range_without_RPBE": [0.5, 0.4, 0.4]}}, "backward": {"rev-vdW-DF2_zero_point_change_to_the_top_eV": 0.06, "rev-vdW-DF2_prefactor_over_the_top_at_300_°C_per_s": "9.0e+12", "log10_rate_constant_per_s": {"rev-vdW-DF2": [1.1, 3.2, 4.7], "r²SCAN+rVV10": [-1.2, 1.3, 3.1], "optB88-vdW": [3.4, 5.1, 6.3], "RPBE": [2.3, 4.2, 5.5], "range": [4.6, 3.8, 3.2], "range_without_RPBE": [4.6, 3.8, 3.2]}}, "from_the_gas": {"about": "Of an ideal gas that is trapped at every collision, and then either leaves or takes this step, on 15 sites a nm². It assumes a free way to where the path begins, which may be a ready hole in the layer, so the real chance may be orders of magnitude lower.", "collisions_per_site_and_s_at_10_Pa": [9900.0, 9000.0, 8300.0], "log10_chance_per_collision_if_the_way_in_is_free": {"rev-vdW-DF2": [-0.1, -0.4, -0.7], "r²SCAN+rVV10": [0.0, -0.1, -0.3], "optB88-vdW": [0.0, -0.1, -0.4], "RPBE": [-10.8, -9.5, -8.6], "range": [10.8, 9.4, 8.3], "range_without_RPBE": [0.1, 0.3, 0.4]}}}, "in_rev-vdW-DF2": {"apart": {"SiH3Cl*": "Cl to 1 Rh", "H*": "H to 2 Rh", "SiH2Cl*": "Si to 2 Rh; H to 1 Rh"}, "along_the_path": {"before": {"eV_against_the_top_on_the_structures_mesh": -0.06, "parting_Si1–H3_Å": 1.48, "bonded": "Cl to 1 Rh"}, "top": {"eV_against_the_top_on_the_structures_mesh": 0.0, "parting_Si1–H3_Å": 1.5, "bonded": "Cl to 1 Rh"}, "after": {"eV_against_the_top_on_the_structures_mesh": -0.45, "parting_Si1–H3_Å": 2.19, "bonded": "Si to 1 Rh; H to 2 Rh; Cl to 1 Rh"}}, "at_the_top": {"bonds_to_the_slab_Å": {"Cl5–Rh(s)": [2.73]}, "own_bonds_Å": {"Si1–H2": 1.48, "Si1–H3": 1.5, "Si1–H4": 1.48, "Si1–Cl5": 2.13}, "bader_charge_e": 0.15, "bader_charges_e": {"Si1": 2.65, "H2": -0.61, "H3": -0.62, "H4": -0.61, "Cl5": -0.67}, "work_function_eV": {"the_layer_alone": 6.82, "with_it": 6.39}, "wavenumbers_cm-1": "56 82 96 114 129 274 447 600 646 855 902 925 2056 2218 2243", "to_the_nearest_spectators_Å": ["H3–F(l) 2.84", "Si1–F(l) 2.97", "Si1–F(l) 3.19"], "structure_Å": "Si1 0.00 0.00 1.56; H2 0.87 -0.50 2.65; H3 -0.01 -0.88 0.35; H4 -1.36 0.38 2.01; Cl5 0.91 1.79 0.86; Rh(s) 0.26 2.48 -1.70; F(l) 0.86 -3.59 0.39; F(l) 2.66 -0.88 0.58; F(l) -2.36 -1.84 0.46"}}, "notes": ["SiH3Cl* is bound differently on the clean face (Si to 1 Rh; H to 1 Rh), so the two faces' values are of unlike states.", "The two faces' tops are bound in unlike ways, so their difference includes a change of path.", "In RPBE the reactant lies above the free molecule at this structure, so barriers and rates from that state mean little there."], "doubts": ["The barrier to getting through the layer from the gas has no estimate here, and may be what limits this step.", "Some of these results are doubtful; see the notes after them."], "notes_on_the_results": {"doubts": ["SiH3Cl*, with the layer, moves an atom of the slab by about 1.8 Å, so it doesn't simply lie on the face as that was cut.", "In rev-vdW-DF2 1 of 7 starts of SiH3Cl* didn't stay as they were. The lowest of those moved an atom of the surface by 2.5 Å, 1.21 eV above the given state.", "In rev-vdW-DF2 3 of 5 starts of SiH3Cl* on the clean face didn't stay as they were. The lowest of those became SiH2* + Cl* + H*, 1.19 eV below the given state, which may be short-lived.", "H*, with the layer, moves an atom of the slab by about 1.73 Å, so it doesn't simply lie on the face as that was cut.", "SiH2Cl*, with the layer, moves an atom of the slab by about 1.8 Å, so it doesn't simply lie on the face as that was cut.", "In rev-vdW-DF2 1 of 5 starts of SiH2Cl* didn't stay as they were. The lowest of those became SiHCl* + H*, 0.34 eV below the given state, which may be short-lived.", "In rev-vdW-DF2 1 of 5 starts of SiH2Cl* on the clean face didn't stay as they were. The lowest of those became SiH2* + Cl*, 0.11 eV below the given state, which may be short-lived.", "On a rigid slab the saddle has no imaginary mode, so its lowest one is left out of the rates.", "The top, with the layer, moves an atom of the slab by about 1.93 Å, so it doesn't simply lie on the face as that was cut.", "The top is taken against the reactant's rearranged layer too."]}, "run_times": ["a search for a fragment's layers with the learned potential PET-MAD (128 atoms): 7,575 s on 16 vCPUs (AMD EPYC).", "anneals by molecular dynamics, and relaxations with a learned potential, and not DFT (112 atoms): 118 s on one shared H100.", "relaxations with a learned potential, and not DFT (112 atoms): 3 s on one shared H100.", "rev-vdW-DF2 relaxation of a slab in our DFT code, 5 runs (112 atoms): 119 to 346 s each on 16 vCPUs (AMD EPYC, Intel Xeon).", "rev-vdW-DF2 single point on a slab in our DFT code, with a search for lower electronic states, 6 runs (112 to 117 atoms): 35 to 726 s each on 16 vCPUs (AMD EPYC, Intel Xeon).", "a search for a fragment's poses with the learned potential PET-MAD (101 atoms): 338 s on 16 vCPUs (AMD EPYC).", "a search for a step's saddles with the learned potential PET-MAD, 2 runs (101 to 117 atoms): 879 to 3,384 s each on 16 vCPUs (AMD EPYC, Intel Xeon).", "a search for a fragment's poses among spectators with the learned potential PET-MAD (117 atoms): 2,225 s on 16 vCPUs (AMD EPYC).", "rev-vdW-DF2 search for a saddle and its ends in our DFT code, with the learned potential PET-MAD choosing the steps (117 atoms): 2,975 s on 16 vCPUs (AMD EPYC).", "r²SCAN+rVV10 single point on a slab in our DFT code, with a search for lower electronic states, 3 runs (112 to 117 atoms): 165 to 308 s each on 16 vCPUs (AMD EPYC, Intel Xeon).", "optB88-vdW single point on a slab in our DFT code, with a search for lower electronic states, 3 runs (112 to 117 atoms): 112 to 150 s each on 16 vCPUs (Intel Xeon).", "RPBE single point on a slab in our DFT code, with a search for lower electronic states, 3 runs (112 to 117 atoms): 23 to 32 s each on 16 vCPUs (AMD EPYC).", "rev-vdW-DF2 force constants of an adsorbate by finite differences in our DFT code (117 atoms): 2,376 s on 16 vCPUs (Intel Xeon)."]}